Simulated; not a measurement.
{"formula": "CaSc2Se4", "space_group": "P2/m", "property": "Seebeck coefficient against doping and temperature", "of": {"carriers": "holes"}, "method": {"name": "Boltzmann equation at a constant relaxation time, on HSE06's bands with spin–orbit coupling, as our own script fitted them to its levels and r²SCAN's", "program": "The DFT code and BoltzTraP2 26.3.1", "known_error": "In our tests on 16 doped crystals with gaps under 1 eV in r²SCAN, it missed 66 measured coefficients by 20 μV/K in the median, and nine in ten by under 70."}, "notes": ["BoltzTraP2 interpolated the bands from 325 k-points that symmetry leaves distinct, and misses further points near the edges by about 1 meV.", "Each mass is that of one parabolic band with as many holes and the same conductivity or Seebeck coefficient.", "The values without an axis are for grains of all orientations side by side. In so low a symmetry the axes are the conductivity's principal ones, which are found anew at each doping and temperature.", "While one sign of carrier conducts, the coefficient depends on how the relaxation time changes with energy, and not on its length. The second set of values has scattering in proportion to the density of states, which in doped crystals missed measurements by more, nearly always falling short, and sometimes had the wrong sign.", "Doping only moves the Fermi level in the static crystal's bands, which is crude at 10²¹ per cm³. Phonon drag and polarons are left out, and whether the crystal can be so doped or so heated isn't calculated."], "caution": "Some of these results are doubtful; see the notes after them.", "values": {"net_doping_per_cm3": [1e+18, 1e+19, 1e+20, 1e+21], "seebeck_coefficient_microvolt_per_K": {"300 K": [397, 210, 80, 30], "600 K": [513, 319, 157, 61], "900 K": [591, 395, 216, 91]}, "seebeck_coefficient_with_scattering_by_density_of_states_microvolt_per_K": {"300 K": [332, 148, 24, 4], "600 K": [429, 235, 71, 11], "900 K": [493, 297, 119, 22]}, "seebeck_coefficient_by_axis_microvolt_per_K": {"best conducting": {"300 K": [397, 209, 77, 24], "600 K": [507, 313, 148, 51], "900 K": [580, 384, 204, 103]}, "second": {"300 K": [397, 210, 84, 34], "600 K": [518, 325, 166, 70], "900 K": [603, 407, 229, 74]}, "third": {"300 K": [399, 212, 84, 37], "600 K": [519, 326, 165, 72], "900 K": [602, 407, 229, 102]}}, "conductivity_over_relaxation_time_1e18_per_ohm_m_s": {"300 K": [0.065, 0.62, 4.9, 30], "600 K": [0.052, 0.51, 4.4, 29], "900 K": [0.043, 0.43, 3.9, 27]}, "conductivity_over_relaxation_time_by_axis_1e18_per_ohm_m_s": {"best conducting": {"300 K": [0.11, 1.0, 7.8, 40], "600 K": [0.084, 0.82, 6.9, 38], "900 K": [0.067, 0.66, 5.9, 36]}, "second": {"300 K": [0.07, 0.67, 5.3, 39], "600 K": [0.057, 0.56, 5.0, 38], "900 K": [0.05, 0.49, 4.6, 36]}, "third": {"300 K": [0.019, 0.18, 1.5, 11], "600 K": [0.016, 0.16, 1.4, 10], "900 K": [0.014, 0.14, 1.3, 10]}}, "undoped_seebeck_coefficient_microvolt_per_K": {"900 K": -120}, "undoped_seebeck_coefficient_with_scattering_by_density_of_states_microvolt_per_K": {"900 K": 106}, "undoped_seebeck_coefficient_by_axis_microvolt_per_K": {"best conducting": {"900 K": -245}, "second": {"900 K": 30}, "third": {"900 K": -124}}, "undoped_conductivity_over_relaxation_time_1e18_per_ohm_m_s": {"900 K": 0.00086}, "undoped_conductivity_over_relaxation_time_by_axis_1e18_per_ohm_m_s": {"best conducting": {"900 K": 0.0011}, "second": {"900 K": 0.00098}, "third": {"900 K": 0.00044}}, "undoped_carriers_of_each_sign_per_cm3": {"900 K": 8900000000000000.0}, "fermi_level_below_the_valence_band_top_eV": {"300 K": [-0.05, 0.01, 0.13, 0.39], "600 K": [-0.17, -0.05, 0.1, 0.38], "900 K": [-0.33, -0.15, 0.05, 0.36]}, "conductivity_mass_in_electron_masses": {"300 K": [0.43, 0.45, 0.58, 0.95], "600 K": [0.54, 0.55, 0.64, 0.98], "900 K": [0.65, 0.66, 0.72, 1.0]}, "seebeck_mass_in_electron_masses": {"300 K": [0.47, 0.48, 0.6, 1.0], "600 K": [0.58, 0.59, 0.7, 1.0], "900 K": [0.71, 0.72, 0.79, 1.1]}, "highest_power_factor_over_relaxation_time_1e10_W_per_m_K2_s": {"300 K": 4.0, "600 K": 13, "900 K": 24}, "doping_at_that_power_factor_per_cm3": {"300 K": 3e+20, "600 K": 4e+20, "900 K": 5e+20}, "seebeck_coefficient_at_that_power_factor_microvolt_per_K": {"300 K": 56, "600 K": 98, "900 K": 122}, "with_a_coefficient_of_at_least_100_microvolt_per_K": {"highest_power_factor_over_relaxation_time_1e10_W_per_m_K2_s": {"300 K": 3.2, "600 K": 13}, "doping_at_that_power_factor_per_cm3": {"300 K": 3e+19, "600 K": 3e+20}, "seebeck_coefficient_at_that_power_factor_microvolt_per_K": {"300 K": 128, "600 K": 101}}, "gap_of_these_bands_eV": 1.42}, "structure": {"cell": {"a": 6.645, "b": 3.921, "c": 7.064, "beta": 107.6}, "sites": [["Ca", "1a", 0, 0, 0], ["Sc", "1f", 0, 0.5, 0.5], ["Sc", "1g", 0.5, 0, 0.5], ["Se", "2m", 0.242, 0, 0.7231], ["Se", "2n", 0.2637, 0.5, 0.2692]], "relaxed_in": "r²SCAN+rVV10", "starting_structure": "a calculated one, made by putting other elements into a structure from the Materials Project or the Crystallography Open Database and relaxing it with the learned potential PET-OMat"}, "ground_state": {"method": "r²SCAN+rVV10", "program": "dft", "energy_above_hull_meV_per_atom": 13, "magnetic_order": "none"}, "notes_on_the_results": {"notes": ["The bands are r²SCAN's, corrected by a fit to HSE06's own levels at 43 k-points. Near the edges the fit misses a point that is left out of it by about 2 meV, on average.", "The bands have a gap of 1.42 eV, against a gap of 0.92 eV in r²SCAN with spin–orbit coupling.", "Within 0.3 eV of their top, the valence bands have maxima at Γ (one valley) and at Γ (one valley, 0.19 eV lower).", "The undoped values hang on the gap, and the coefficient above all on the assumption that electrons and holes have the same relaxation time. At 900 K the two sets disagree even in its sign, so the bands alone don't settle it. At 900 K they hold only for a perfect crystal, since a real one's defects can outnumber so few carriers. At 300 and 600 K the gap is too wide for the sums to give them.", "The highest power factor is sought among the dopings of 10¹⁷ to 10²¹ per cm³ that give the coefficient the carriers' own sign, and leave the Fermi level within 0.5 eV of the gap. At 300 and 600 K its coefficient is under 100 μV/K in size, so the carriers' own conduction of heat would leave a poor thermoelectric.", "The remaining notes are on the crystal's structure and ground state.", "Another structure of this formula, one built by analogy with a form of CaSc₂S₄, in space group Pnma, lies 6 meV per atom below the crystal.", "At its size, the gap in r²SCAN+rVV10 is typically 20 to 40% too narrow, by our tests, and can be under half the real one."]}, "run_times": {"this_property": ["r²SCAN single point, 2 runs (7 atoms): 9 s (54 k-points) and 16 s (240 k-points) on 4 vCPUs (AMD EPYC).", "r²SCAN single point with band energies, 2 runs (7 atoms, 54 k-points): 11 s (bands at 5 k-points) and 21 s (bands at 127 k-points) on 4 vCPUs (AMD EPYC).", "r²SCAN+SOC single point with band energies, 5 runs (7 atoms, 54 k-points): from 10 s (bands at 12 k-points) to 23 s (bands at 121 k-points) on 16 vCPUs (AMD EPYC), summing to 89 s.", "r²SCAN+SOC single point with band energies, 2 runs (7 atoms, 54 k-points): 16 s (bands at 4 k-points) and 20 s (bands at 5 k-points) on 4 vCPUs (AMD EPYC).", "Gaussian-process model of a hybrid's correction to the bands, 3 runs: 1 s each on 4 vCPUs (Intel Xeon), summing to 3 s.", "HSE06+SOC single point with band energies, 2 runs (7 atoms, 30 k-points, light settings): 61 s (bands at 13 k-points) and 71 s (bands at 18 k-points) on 16 vCPUs (AMD EPYC).", "BoltzTraP2, band interpolation and Boltzmann transport (7 atoms, 5 bands, 325 irreducible k-points): 4 s on 4 vCPUs (Intel Xeon).", "BoltzTraP2, band interpolation and search for valleys (7 atoms, 5 bands, 325 irreducible k-points): 3 s on 4 vCPUs (Intel Xeon).", "Together these used 66 vCPU-minutes."]}}